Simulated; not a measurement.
{"formula": "In7AlAs8", "space_group": "F-43m", "property": "core-level shift in X-ray photoemission", "of": {"line": "In 3d", "reference": "indium, in space group 139"}, "method": {"name": "r²SCAN without spin–orbit coupling, with a core electron taken out of one atom in a supercell of 64 atoms, and the valence electrons relaxed (ΔSCF). Our own script subtracts the reference crystal's result", "program": "VASP 6.6.1, with our DFT code and pydefect 0.10.1 for a charged supercell's images", "known_error": "In our tests on 31 lines of mostly covalent crystals with a gap and no oxygen or halogen, it missed the measured shifts by 0.3 eV on average, usually too high, and by about 0.9 in diamond, AlN and ZnS, while in ionic oxides most shifts were about 1 eV too high."}, "notes": ["The hole leaves the supercell charged. The screening part includes a correction of +0.14 eV for its periodic images, with the electrons' permittivity of 12.0 that our DFT code gives in r²SCAN.", "Counted from the valence band's top, as the known error's measurements of such crystals are too, a shift tells as much of that top as of the atom's charge. Counted from the Fermi level, as most spectra are, the line would lie higher by up to that top's real distance from the conduction band. The top is r²SCAN's, whose error differs between kinds of state, so a small shift between two crystals with unlike tops may be the functional's.", "The sites of In are numbered as the structure lists them, and a value without a site is the mean over its atoms.", "A positive shift is a higher binding energy than the reference's. The initial-state part is from the level's depth in the ground state, and the screening part is positive where the hole is screened less well than in the reference. Satellites, vibrations and surfaces are left out.", "The level's depth is from the crystal's own cell, and the screening part from two runs of the supercell with the same settings, with the hole and without. There the hole's atom is a species of its own, and the others may have softer PAW files.", "The reference was calculated at its measured structure."], "caution": "The crystal's structure or ground state is in some doubt; see the notes after the results.", "values": {"binding_energy_from_the_valence_band_top_eV": 443.9, "binding_energy_shift_eV": 0.0, "initial_state_part_eV": -0.54, "screening_part_eV": 0.54, "binding_energy_from_the_valence_band_top_by_site_eV": {"In1": 443.84, "In2": 443.91}, "binding_energy_shift_by_site_eV": {"In1": -0.06, "In2": 0.01}, "initial_state_part_by_site_eV": {"In1": -0.6, "In2": -0.53}, "screening_part_by_site_eV": {"In1": 0.53, "In2": 0.54}, "counted_from": "the valence band's top", "reference_counted_from": "the Fermi level"}, "structure": {"cell": {"a": 12.055}, "sites": [["In", "4a", 0, 0, 0], ["In", "24g", 0.0007, 0.25, 0.25], ["Al", "4b", 0.5, 0.5, 0.5], ["As", "16e", 0.3804, 0.3804, 0.3804], ["As", "16e", 0.875, 0.875, 0.875]], "relaxed_in": "r²SCAN+rVV10", "starting_structure": "an ordered model of a disordered alloy, made by putting other elements into a structure from the Materials Project or the Crystallography Open Database and relaxing it with the learned potential PET-OMat"}, "ground_state": {"method": "r²SCAN+rVV10", "program": "our DFT code", "energy_above_hull_meV_per_atom": 8, "magnetic_order": "none"}, "notes_on_the_results": {"notes": ["The remaining notes are on the crystal's structure and ground state.", "In r²SCAN+rVV10, a gap as narrow as this crystal's is often half the real one, or less."]}, "run_times": {"this_property": ["Our DFT code, r²SCAN DFPT permittivity and Born charges with their ground state (16 atoms, 4×4×4 k-mesh, 7×7×7 k-mesh for the density and further k-points of its own for the field's response): 75 s on 16 vCPUs (AMD EPYC).", "pydefect, image-charge correction: 2 s on 4 vCPUs (AMD EPYC).", "Its runs, timed or not, include those on its reference."]}}